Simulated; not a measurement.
{"formula": "Zr5Fe4Co", "space_group": "P4/mmm", "property": "electric field gradients and quadrupole couplings", "method": {"name": "r²SCAN", "program": "dft", "known_error": "In our tests on 74 crystals, none a known magnet or with a U, 83 quadrupole couplings lay typically 10% from the measured ones, but small ones can be far off, and in four salts with nearly degenerate d orbitals Fe's Mössbauer splittings were mostly 1.6 to 3 times too large."}, "notes": ["The gradients are for atoms at rest. Vzz is the tensor's principal value of largest size. A coupling is the size of eQVzz/h, for the isotope's tabulated quadrupole moment Q (Stone, IAEA, INDC(NDS)-0833, 2021). A site's number counts its element's sites in the structure's order.", "The gradients are those of the magnetic state, whose order, uneven filling of the orbitals or slight distortion can give a site a gradient or an asymmetry that the structure's symmetry forbids. Where it makes a site's atoms differ, the largest is given. An NQR line leaves out the hyperfine field of that order, which would split it.", "The remaining notes are on the crystal's structure and ground state.", "r²SCAN puts the magnetic metals Cr, Fe and Co too low in energy beside many of their compounds, so one that has been made can seem unstable, most of all where that element is among its competing phases.", "r²SCAN can give a metal moments that are too large, or that the real one lacks, and can choose the wrong order."], "caution": "Some of these results are doubtful; see the notes after them.", "values": {"sites": {"Zr1": {"Vzz_1e21_V_per_m2": 1.58, "asymmetry": 0.02, "isotope": "91Zr", "quadrupole_coupling_size_MHz": 6.73, "highest_NQR_line_MHz": 2.02}, "Zr2": {"Vzz_1e21_V_per_m2": 1.59, "asymmetry": 0.06, "isotope": "91Zr", "quadrupole_coupling_size_MHz": 6.76, "highest_NQR_line_MHz": 2.03}, "Zr3": {"Vzz_1e21_V_per_m2": 1.44, "asymmetry": 0.42, "isotope": "91Zr", "quadrupole_coupling_size_MHz": 6.13, "highest_NQR_line_MHz": 1.78}, "Fe1": {"Vzz_1e21_V_per_m2": -0.84, "asymmetry": 0.18}, "Fe2": {"Vzz_1e21_V_per_m2": -0.87, "asymmetry": 0.57}, "Co": {"Vzz_1e21_V_per_m2": 0.99, "asymmetry": 0.88, "Vzz_axis": "at right angles to c", "isotope": "59Co", "quadrupole_coupling_size_MHz": 10.0, "highest_NQR_line_MHz": 1.97}}}, "structure": {"cell": {"a": 3.179, "c": 16.032}, "sites": [["Zr", "1a", 0, 0, 0], ["Zr", "2g", 0, 0, 0.199], ["Zr", "2g", 0, 0, 0.3979], ["Fe", "2h", 0.5, 0.5, 0.1002], ["Fe", "2h", 0.5, 0.5, 0.3005], ["Co", "1d", 0.5, 0.5, 0.5]], "relaxed_in": "r²SCAN", "starting_structure": "a calculated one from the Alexandria database"}, "ground_state": {"method": "r²SCAN", "program": "dft", "energy_above_hull_meV_per_atom": 97, "magnetic_order": "antiferromagnetic", "kind_of_order_is_decided_in_this_method": false}, "notes_on_the_results": {"notes": ["By Löwdin's projections, Co's d orbitals hold 7.79 electrons, and dxy + dx²−y² − (dxz + dyz)/2 − dz² is +0.01, with z along the axis of Vzz. These counts move charge from anions to cations, so they compare only between sites with like neighbours, and to about 0.03 electron. A positive imbalance makes Vzz more positive, but uneven p orbitals, which aren't counted, often outweigh it.", "At Zr1, Zr2, Zr3, Fe1 and Fe2, a coarser mesh of k-points may change the gradient by up to a quarter, or by 0.04 × 10²¹ V/m² where it is small.", "Where the asymmetry is near 1, Vzz's sign and axis say little.", "The remaining notes are on the crystal's structure and ground state.", "The magnetic order is undecided, since the lowest states are too close to rank with confidence.", "In its magnetic order, a distortion strains the crystal by up to 0.9%, which is averaged out in the structure that is given."]}, "run_times": {"this_property": ["r²SCAN single point with electric field gradients, 2 runs (20 atoms, spin-polarised): 70 s (256 k-points) and 91 s (588 k-points) on 16 vCPUs (AMD EPYC).", "r²SCAN single point (20 atoms, 256 k-points, spin-polarised): 77 s on 16 vCPUs (AMD EPYC).", "Together these used 63 vCPU-minutes."]}}